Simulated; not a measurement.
{"step": "SiH3CH2CHCH2* → SiH2CH2CHCH2* + H*", "face": "NiSi(010)", "about": "Part of a network of reactions for the thermal atomic layer deposition of NiSi on itself. The slab was cut from the crystal at rev-vdW-DF2's lattice (a = 5.156, b = 3.364, c = 5.600 Å), and is 6.7 Å thick, with its lowest 40% of atoms held and Ni and Si outermost. In rev-vdW-DF2 its surface energy is 16% above that of the lowest face that was tried, (111), at chemical potentials midway between those of the film's equilibria with its two neighbouring solids. In rev-vdW-DF2's tests of this slab with Cl, CO and an adatom, a finer k-mesh than the energies' moved an energy of adsorption by up to 0.01 eV (0.9%), a wider cell (where the site was the same) by 0.05 eV (3.9%), and more held layers by 0.03 eV (2.3%), where the percentages are of those energies' mean size. Large adsorbates in the wide cell also shift the top atoms sideways, by up to 0.5 Å, which those tests don't cover. ", "method": "Plane-wave PAW DFT in our DFT code. rev-vdW-DF2 made the structures and vibrations, from starts that learned potentials proposed, and r²SCAN+rVV10, optB88-vdW and RPBE are single points on those structures. optB88-vdW is close kin to rev-vdW-DF2, so their agreement shows little, and RPBE has no dispersion, so it binds large fragments too weakly. A star marks what is adsorbed. Each fragment is alone in its cell on a clean face, where a film that grows is crowded and rough. Energies are electronic, with no zero-point energy unless they say so. The slab is Ni40Si40, with its lowest 32 atoms held, in a cell of 1.16 nm² by 22.5 Å, with a dipole correction. Its k-mesh is 2×2 shifted for structures and 3×3 shifted for energies, which are extrapolated from a Gaussian smearing of 0.2 eV. Each energy had a search for lower electronic states. rev-vdW-DF2's also tested for a magnet, and the other methods have spin only where it found one. Wavenumbers are with the slab held still, so by the reduced mass the stretch of a bond to one of its atoms is too low, by up to about half where that atom is much the lighter. Reactants and products are each at their lowest found, and apart, from runs that aren't among those timed here. For a metal complex that any cycle doses, a whole silane, H2, O2, O3 and N2O, that is only among the forms in which it lands from the gas. Free molecules and solids were relaxed in rev-vdW-DF2 too, in cells and meshes of their own, and each method has one cutoff for them and the slab. Atoms count as bonded within 1.22 times the sum of their covalent radii plus 0.1 Å, and hollows of different stacking aren't told apart.", "search": "The learned potential PET-MAD began 18 scans and 40 guesses with the bonds half made, and refined the lowest, which it also tried at 24 other places. Another learned potential climbed from 32 copies of the lowest tops. DFT tried 3 of the lowest paths, and a lower one may exist. Moves between sites and conformers are taken to be faster than the step. One calculator jumped between all these structures, which is the likely cause of any warning on its trajectory's energy.", "known_errors": ["Against 15 barriers of small molecules on Ru, Rh, Ir and NiAl, derived from measurements (three are those of functionals that match molecular beams, one of them RPBE), the mean absolute error was 0.41 eV (46% of the mean size) in rev-vdW-DF2, 0.50 (55%) in r²SCAN+rVV10, 0.35 (39%) in optB88-vdW and 0.16 (18%) in RPBE. On average rev-vdW-DF2 put the 7 from the gas 0.56 eV (77%) too low, the 5 splittings on the surface 0.29 eV (31%) too low and the 3 recombinations 0.28 eV (22%) too high. In rev-vdW-DF2, 29 differences between them of over 0.2 eV (0.87 on average) were 58% off, and 86% had the right sign. So rev-vdW-DF2 missed our pass mark (0.2 eV and 25%, with differences under 50% off and 85% right in sign). RPBE met it. Trends between faces are barely tested. No measured case had a halogen, a precursor or a large ligand, or was on Mo or a silicide.", "A random 162 steps were searched again on PET-MAD alone, about three times as hard and from another seed. In rev-vdW-DF2 its top was over 0.1 eV lower (about 14% of a typical barrier) in 24, and that much higher in 11. Only 10 of the lower ones were converged saddles that lead to the products, and those were at most 0.5 eV lower.", "As a test of the program alone, VASP made r²SCAN+rVV10 single points on the same structures for 1099 steps of smaller fragments without spin. Its barriers differed from our DFT code's by a mean 0.004 eV (0.6% of their mean size), and by at most 0.03."], "outcome": "The top is a saddle that was converged on DFT's forces, with a negative curvature along its mode. DFT relaxations from its two sides gave the structures before and after it. Those could stop at 0.05 eV/Å, so either may be a shelf and no true minimum.", "top_above_the_reactants_eV": {"rev-vdW-DF2": 0.13, "r²SCAN+rVV10": 0.17, "optB88-vdW": 0.13, "RPBE": 0.14, "range": "0.04 eV, 28% of their mean size (0.04 eV without RPBE)"}, "top_above_the_free_molecule_eV": {"rev-vdW-DF2": -2.56, "r²SCAN+rVV10": -3.02, "optB88-vdW": -2.38, "RPBE": -1.24, "range": "1.78 eV, 77% of their mean size (0.64 eV without RPBE)", "signs": "agree"}, "reaction_energy_eV": {"rev-vdW-DF2": -0.35, "r²SCAN+rVV10": -0.43, "optB88-vdW": -0.37, "RPBE": -0.3, "range": "0.13 eV, 36% of their mean size (0.08 eV without RPBE)", "signs": "agree"}, "rates": {"about": "By transition-state theory, at kT/h over the highest in free energy of the top and the two sides, with no tunnelling, diffusion or count of equivalent paths. Where two fragments meet, a constant is per site, and is to be multiplied by both coverages. The adsorbate's atoms vibrate harmonically on a rigid slab, with imaginary modes and those under 50 cm⁻¹ raised to that, which understates the entropy of what is loosely bound.", "°C": [200, 300, 400], "forward": {"rev-vdW-DF2_zero_point_change_to_the_top_eV": -0.05, "rev-vdW-DF2_prefactor_over_the_top_at_300_°C_per_s": "9.7e+12", "log10_rate_constant_per_s": {"rev-vdW-DF2": [12.2, 12.4, 12.5], "r²SCAN+rVV10": [11.6, 11.9, 12.1], "optB88-vdW": [12.2, 12.4, 12.5], "RPBE": [12.0, 12.2, 12.4], "range": [0.6, 0.5, 0.4], "range_without_RPBE": [0.6, 0.5, 0.4]}}, "backward": {"rev-vdW-DF2_zero_point_change_to_the_top_eV": -0.07, "rev-vdW-DF2_prefactor_over_the_top_at_300_°C_per_s": "1.3e+13", "log10_rate_constant_per_s": {"rev-vdW-DF2": [8.7, 9.6, 10.1], "r²SCAN+rVV10": [7.3, 8.4, 9.1], "optB88-vdW": [8.5, 9.4, 10.0], "RPBE": [9.1, 9.8, 10.4], "range": [1.8, 1.4, 1.3], "range_without_RPBE": [1.4, 1.2, 1.0]}}, "from_the_gas": {"about": "Of an ideal gas that is trapped at every collision, and then either leaves or takes this step, on 15 sites a nm².", "collisions_per_site_and_s_at_10_Pa": [9500.0, 8600.0, 8000.0], "log10_chance_per_collision": {"rev-vdW-DF2": [0.0, 0.0, 0.0], "r²SCAN+rVV10": [0.0, 0.0, 0.0], "optB88-vdW": [0.0, 0.0, 0.0], "RPBE": [0.0, 0.0, 0.0], "range": [0.0, 0.0, 0.0], "range_without_RPBE": [0.0, 0.0, 0.0]}}}, "in_rev-vdW-DF2": {"apart": {"SiH3CH2CHCH2*": "C to 1 Si (×2); Si to 2 Ni and 1 Si; H to 1 Ni (×2)", "SiH2CH2CHCH2*": "C to 1 Si (×2); Si to 2 Ni and 1 Si; H to 1 Ni", "H*": "H to 1 Si"}, "along_the_path": {"before": {"eV_against_the_top_on_the_structures_mesh": -0.12, "parting_Si9–H11_Å": 1.76, "bonded": "C to 1 Si (×2); Si to 2 Ni and 1 Si; H to 1 Ni (×2)"}, "top": {"eV_against_the_top_on_the_structures_mesh": 0.0, "parting_Si9–H11_Å": 2.32, "bonded": "C to 1 Si (×2); Si to 2 Ni and 1 Si; H to 1 Ni (×2)"}, "after": {"eV_against_the_top_on_the_structures_mesh": -0.07, "parting_Si9–H11_Å": 2.78, "bonded": "C to 1 Si (×2); Si to 2 Ni and 1 Si; H to 1 Ni; H to 2 Ni"}}, "at_the_top": {"bonds_to_the_slab_Å": {"C1–Si(s)": [1.94], "C4–Si(s)": [1.94], "Si9–Ni(s)": [2.26, 2.4], "Si9–Si(s)": [2.8], "H10–Ni(s)": [1.65], "H11–Ni(s)": [1.53]}, "own_bonds_Å": {"C1–C4": 1.54, "C4–C6": 1.55, "C6–Si9": 1.91, "Si9–H10": 1.64, "Si9–H12": 1.5}, "bader_charge_e": -1.18, "bader_charges_e": {"C1": -0.61, "C4": -0.59, "C6": -0.66, "Si9": 2.02}, "work_function_eV": {"clean": 5.01, "with_it": 4.53}, "d_band_centre_of_the_bonded_atoms_when_clean_eV": -1.77, "largest_move_of_a_slab_atom_Å": 0.25, "wavenumbers_cm-1": "430i 117 170 185 192 300 320 357 437 476 515 568 624 664 702 723 750 895 980 994 1060 1087 1142 1171 1252 1287 1381 1383 1432 1702 2122 2864 2908 2932 2958 2980", "structure_Å": "C1 0.00 0.00 1.74; H2 -0.94 -0.57 1.81; H3 0.62 -0.29 2.61; C4 -0.28 1.52 1.75; H5 0.70 2.04 1.81; C6 -1.24 2.03 2.85; H7 -0.81 2.91 3.36; H8 -1.41 1.26 3.63; Si9 -2.88 2.55 2.05; H10 -3.58 1.10 1.71; H11 -2.32 4.66 1.27; H12 -3.87 3.08 3.04; Si(s) 0.94 -0.43 0.10; Si(s) -1.00 2.06 0.04; Ni(s) -3.28 1.22 0.09; Ni(s) -2.66 3.71 0.12"}}, "run_times": ["a search for a fragment's poses with the learned potential PET-MAD (92 atoms): 1,498 s on 16 vCPUs (Intel Xeon).", "a search for a step's saddles with the learned potential PET-MAD (92 atoms): 1,123 s on 16 vCPUs (Intel Xeon).", "rev-vdW-DF2 search for a saddle and its ends in our DFT code, with the learned potential PET-MAD choosing the steps (92 atoms): 664 s on 16 vCPUs (AMD EPYC).", "rev-vdW-DF2 relaxation of a slab in our DFT code (80 atoms): 40 s on 16 vCPUs (Intel Xeon).", "rev-vdW-DF2 single point on a slab in our DFT code, with a search for lower electronic states, 3 runs (80 to 92 atoms): 25 to 288 s each on 16 vCPUs (AMD EPYC, Intel Xeon).", "r²SCAN+rVV10 single point on a slab in our DFT code, with a search for lower electronic states, 2 runs (80 to 92 atoms): 136 to 243 s each on 16 vCPUs (AMD EPYC, Intel Xeon).", "optB88-vdW single point on a slab in our DFT code, with a search for lower electronic states, 2 runs (80 to 92 atoms): 48 to 114 s each on 16 vCPUs (Intel Xeon).", "RPBE single point on a slab in our DFT code, with a search for lower electronic states, 2 runs (80 to 92 atoms): 28 to 31 s each on 16 vCPUs (AMD EPYC).", "searches for saddles and their ends with a learned potential, and not DFT (92 atoms): 22 s on one shared H100.", "rev-vdW-DF2 force constants of an adsorbate by finite differences in our DFT code, 2 runs (92 atoms): 402 to 746 s each on 16 vCPUs (AMD EPYC, Intel Xeon)."]}